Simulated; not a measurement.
{"material": "P4/mmm CoPt(100) on Pm-3m ThTe(110)", "family": "joints between two conductors", "design": {"substrate": "ThTe", "film": "CoPt", "fit": 1}, "method": "One abrupt interface between two stoichiometric slabs in vacuum, at 0 K, with the film strained to the substrate. Indices are on the axes of each space group's standard setting. Each crystal was relaxed beforehand in r²SCAN+rVV10 in VASP. The learned potential PET-MAD ranked its faces and endings, and with D3 chose the arrangement, and but for magnetic metals and some other magnets set the film's thinning and inner displacements and each slab's far face, which DFT holds as they are. r²SCAN+rVV10 in our DFT code (PAW, 480 eV, dipole correction) relaxed up to 6 Å on each side of the interface, and the same atoms of each slab alone, for up to three pairs of endings. The values are those of the pair with the highest work of separation less the cost of its two cuts, which is the potential's less what the bare slabs gain in DFT.", "check_against_measurements": {"summary": "The works were compared with published values for 30 pairs. The 6 pairs of solid elements, whose values rest on estimated surface energies, were 0.27 J/m² off (root mean square), but the 24 of a metal on a carbide, nitride or boride, mostly measured as liquid drops and then raised by 28% (the median by which the solid metals' calculated surface energies exceed their liquids' measured surface tensions), were 1.3 J/m² too high on average, and their differences hardly beat predicting none (1.15 against 1.26 J/m²). The work functions of 41 faces, nearly all of elements, were 0.31 eV off, and 0.11 eV too low on average. Works between other compounds, and the distance, are unchecked. About a fifth of the library was added after this comparison: most of its magnets, ordered alloys and semimetals, every crystal of over 24 atoms, and those with Pr, Nd or a noble gas.", "properties": {"work of separation": {"bar": "missed, with an error in a change of 1.18 J/m², against a bar of 0.45 and 1.44 for predicting no change", "least_change_taken_as_resolved": "1.45 J/m²"}, "contact potential": {"bar": "missed, with an error in a change of 0.41 eV, against a bar of 0.30 and 0.82 for predicting no change", "least_change_taken_as_resolved": "0.45 eV"}}}, "warnings": ["Nothing tests how far the two crystals would react in time, or whether this interface could be grown. Other faces, endings or oxygen contents can give very different values."], "substrate": {"formula": "ThTe", "space_group": "Pm-3m", "lattice_lengths_A": [3.852, 3.852, 3.852], "face": "(110)", "cells_in_the_ending": 1, "outer_planes_before_relaxing": "ThTe, ThTe at 2.7 Å", "on_the_relaxed_bare_face": "each element's outermost atom lies at a depth of 0.0 Å for Te and 0.3 Å for Th", "bare_work_function_eV": 2.65}, "film": {"formula": "CoPt", "space_group": "P4/mmm", "lattice_lengths_A": [2.672, 2.672, 3.711], "face": "(100)", "cells_in_the_ending": 1, "outer_planes_before_relaxing": "Pt, Co at 1.3 Å, Pt at 2.7 Å", "on_the_relaxed_bare_face": "each element's outermost atom lies at a depth of 0.0 Å for Pt and 1.3 Å for Co", "note": "The lattice lengths are the unstrained crystal's, and the bare levels the strained film's.", "bare_work_function_eV": 4.75}, "fit": "2 cells of CoPt(100) on 1 of ThTe(110), with [001] along [001], in 21.0 Å² and 30 atoms; the film is strained by +3.8% and +1.9% in the plane and −3.1% along its normal", "values": {"work_of_separation_J_per_m2": 4.1, "shortest_distance_across_A": 2.7, "contact_potential_eV": 2.1}, "standard_errors": {"work_of_separation_J_per_m2": 0.48, "contact_potential_eV": 0.07, "shortest_distance_across_A": 0.06}, "definitions": {"work_of_separation_J_per_m2": "The energy to part the interface into two relaxed slabs, with the film still strained.", "shortest_distance_across_A": "The shortest distance between an atom of the substrate and one of the film.", "contact_potential_eV": "The film's work function less the substrate's, on the bare faces that join.", "standard_errors": "Rough allowances for tied endings, a field in a slab, charge in r²SCAN's bands or a semimetal's gap on the k-mesh. They aren't statistical, and leave out the method's own error."}, "search": ["the learned potential PET-MAD, with D3's dispersion, relaxed 32 placings of 2 pairs of endings, and has a work of separation of 4.52 J/m² for this one", "ThTe ends, before relaxing and in one cell of its face, in ThTe, ThTe at 2.7 Å", "CoPt ends, before relaxing and in one cell of its face, in Pt, Co at 1.3 Å, Pt at 2.7 Å", "CoPt's (100) is (110) on the fcc-like axes that are often used for it", "the potential has no spin, and was given Ni in place of Co", "in the search, ferromagnetic CoPt kept its bulk's structure throughout"], "other_endings": ["in the same DFT with CoPt ending in Co, Pt at 1.3 Å, Co at 2.7 Å, which ranks 0.57 J/m² behind: contact potential +1.96 eV and work of separation 3.15 J/m², with a bare work function of 4.61 eV for CoPt and Co–Te nearest across (its joined cell's furthest atom, of Th, moved 0.19 Å)", "another pair of endings ties with the first, in this ranking or in the potential's alone, so its values could have come first"], "bonding": "shortest distance across 2.70 Å (Pt–Te, the film's atom first); contacts within 1.17 times their covalent radii and 0.7 Å of both atoms' shortest: Pt–Te 9.5 per nm² at 2.70 Å, Pt–Th 19.1 per nm² at 2.95 Å, Co–Th 4.8 per nm² at 3.17 Å", "structure": {"cell_A": [[3.852, 0.0, 0.0], [0.0, 5.448, 0.0], [0.0, 0.0, 38.4]], "symbols": "Th Te Th Te Th Te Th Te Th Te Co Pt Co Pt Co Pt Co Pt Co Pt Co Pt Co Pt Co Pt Co Pt Co Pt", "substrate_atoms": 10, "positions_from_the_learned_potential_A": [[3.84, 0.01, 7.16], [1.92, 2.73, 6.82], [3.85, 2.73, 9.63], [1.92, 0.0, 9.69], [0.0, 0.0, 12.37], [1.93, 2.72, 12.37], [0.0, 2.72, 15.01], [1.93, 5.44, 15.09], [0.0, 0.01, 18.25], [1.93, 2.73, 17.56], [0.0, 2.74, 31.58], [1.93, 4.1, 30.29], [0.0, 2.74, 28.99], [1.93, 4.1, 27.7], [0.0, 2.74, 26.41], [1.93, 4.1, 25.11], [0.0, 2.74, 23.82], [1.93, 4.1, 22.53], [0.0, 2.74, 21.23], [1.93, 4.1, 19.94], [0.0, 0.01, 31.58], [1.93, 1.37, 30.29], [0.0, 0.01, 28.99], [1.93, 1.37, 27.7], [0.0, 0.01, 26.41], [1.93, 1.37, 25.11], [0.0, 0.01, 23.82], [1.93, 1.37, 22.53], [0.0, 0.01, 21.23], [1.93, 1.37, 19.94]], "relaxed_positions_A": [[3.84, 0.01, 7.16], [1.92, 2.73, 6.82], [3.85, 2.73, 9.63], [1.92, 0.0, 9.69], [0.0, 0.0, 12.37], [1.93, 2.72, 12.37], [0.0, 2.72, 15.1], [1.93, 5.45, 15.08], [0.0, -0.0, 18.2], [1.93, 2.72, 17.62], [0.0, 2.74, 31.72], [1.93, 4.1, 30.43], [0.0, 2.74, 29.13], [1.93, 4.1, 27.84], [0.0, 2.74, 26.55], [1.93, 4.1, 25.25], [0.0, 2.74, 23.94], [1.93, 4.11, 22.61], [0.0, 2.73, 21.45], [1.93, 4.07, 19.96], [0.0, 0.02, 31.72], [1.93, 1.38, 30.43], [0.0, 0.02, 29.13], [1.93, 1.38, 27.84], [0.0, 0.02, 26.55], [1.93, 1.38, 25.25], [0.0, 0.01, 23.97], [1.93, 1.36, 22.61], [0.0, 0.0, 21.37], [1.93, 1.36, 19.96]], "largest_force_eV_per_A": 0.056}, "run_times": ["structure search with the learned potential PET-MAD and D3 (30 atoms): 81 s on 16 vCPUs (Intel Xeon).", "r²SCAN+rVV10 relaxation of a slab in our DFT code, 5 runs (10 to 30 atoms): 37 to 1,187 s each on 16 vCPUs (Intel Xeon).", "r²SCAN+rVV10 single point of a slab in our DFT code, 5 runs (10 to 30 atoms): 16 to 432 s each on 16 vCPUs (Intel Xeon)."]}